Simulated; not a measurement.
{"formula": "BeP2O6", "space_group": "C222_1", "property": "surface energy and band edges", "of": {"face": "(0 0 1)", "terminations": ["PO2, with Be at 0.39 Å beneath it as cut", "Be, with O at 0.48 Å beneath it as cut"]}, "method": {"name": "r²SCAN on a slab", "program": "dft"}, "notes": ["The cut breaks 6.0 Be–O (1.61 to 1.63 Å) and 2.0 P–O (1.60 Å) bonds per nm², for the two new faces together.", "The slab's two sides differ, so its energy and stress are their means, and any pair of numbers is in the order of the terminations.", "The slab is bare and stoichiometric. A learned potential (PET-OMat) chose its cut and starting positions, from which r²SCAN relaxed it, with its middle held.", "The remaining notes are on the crystal's structure and ground state.", "A real form can lie above another if it is made at high pressure or temperature. DFT can also misrank two forms, as r²SCAN puts rutile above anatase, and hcp Co above bcc.", "The gap in r²SCAN is typically 20 to 30% too narrow, by our tests."], "caution": "Some of these results are doubtful; see the notes after them.", "structure": {"cell": {"a": 10.16, "b": 9.907, "c": 9.063}, "sites": [["Be", "8c", 0.0948, 0.2391, 0.0432], ["P", "4a", 0.9123, 0, 0], ["P", "4b", 0, 0.4446, 0.25], ["P", "8c", 0.2332, 0.3778, 0.7899], ["O", "8c", 0.015, 0.1295, 0.5085], ["O", "8c", 0.0242, 0.3713, 0.1098], ["O", "8c", 0.1173, 0.4559, 0.7112], ["O", "8c", 0.1834, 0.2829, 0.9034], ["O", "8c", 0.1867, 0.0002, 0.3632], ["O", "8c", 0.1856, 0.1795, 0.1706]], "relaxed_in": "r²SCAN", "starting_structure": "a measured one from the Crystallography Open Database", "slab": {"atoms": 108, "thickness_A": 27.2, "surface_cell": {"a": 7.1, "b": 7.1, "gamma": 88.6}}}, "values": {"mean_surface_energy_J_per_m2": null, "ionisation_energy_eV": null, "electron_affinity_eV": null}, "ground_state": {"method": "r²SCAN", "program": "dft", "energy_above_hull_meV_per_atom": 11, "magnetic_order": "none"}, "notes_on_the_results": {"notes": ["More than 3.5 Å below the face, neighbouring atoms move 0.5 Å against each other as the slab relaxes, so it may no longer be a piece of this crystal. So its figures are unreliable, and none is given as a value.", "The remaining notes are on the crystal's structure and ground state.", "The crystal lies 11 meV per atom above another structure of this formula, a measured one (COD 1007017) in space group P2_1/c."], "on_the_method": {"known_error": "None applies, since it gives no value."}}, "run_times": {"this_property": ["The learned potential PET-OMat, first guess at the structure, which DFT may not use (36 atoms): 11 s on 4 vCPUs (AMD EPYC).", "The learned potential PET-OMat, screening and relaxations of candidate slabs, 4 runs: from 2.3 min (at most 128 atoms, 1 face) to 12 min (at most 128 atoms, 8 faces) on 16 vCPUs (AMD EPYC), summing to 32 min.", "r²SCAN relaxation in a fixed cell, 7 runs (cell with vacuum): from 54 s (108 atoms, 4 k-points, 9 steps) to 5.7 min (108 atoms, 36 k-points, 9 steps) on 16 vCPUs (AMD EPYC), summing to 14 min.", "r²SCAN single point, 11 runs: from 13 s (72 atoms, 4 k-points, cell with vacuum) to 4.2 min (108 atoms, 64 k-points, cell with vacuum) on 16 vCPUs (AMD EPYC), summing to 15 min.", "r²SCAN single point, 3 runs (36 atoms): from 19 s (3×3×3 k-mesh) to 33 s (45 k-points) on 4 vCPUs (AMD EPYC), summing to 85 s.", "r²SCAN single point with band energies, 3 runs (cell with vacuum): from 1.8 min (108 atoms, 9 k-points, bands at 14 k-points) to 5.9 min (108 atoms, 64 k-points, bands at 20 k-points) on 16 vCPUs (AMD EPYC), summing to 9.9 min.", "r²SCAN single point with band energies, 2 runs (36 atoms, bands at 1 k-point): 16 s (16 k-points) and 22 s (3×3×3 k-mesh) on 4 vCPUs (AMD EPYC).", "HSE06 single point, 3 runs: from 23 s (36 atoms, 16 k-points) to 2.7 min (108 atoms, 4 k-points, cell with vacuum) on 16 vCPUs (AMD EPYC), summing to 4.2 min.", "Together these used 20 vCPU-hours.", "These runs were for 3 cuts of its faces together."]}}